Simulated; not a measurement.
{"formula": "BaTiO3", "space_group": "P4mm", "property": "point defect", "of": {"defect": "Mo on Ba's site"}, "method": {"name": "r²SCAN supercell at one k-point, searched from several starting structures in PBEsol, corrected for its size, and set against HSE06's band edges, with the energies of the states that are stable or nearly so from a larger supercell of 130 atoms", "program": "VASP 6.6.1, with our DFT code for the band edges and the permittivity, and pydefect 0.10.1 for the correction", "known_error": "Twenty-nine levels of Ti to Cu, nearly all in tetrahedral semiconductors, were 0.2 eV from measured ones on average, but both in gaps of over 3.5 eV were 0.8 too high; formation energies were 0.5 eV off for Schottky and Frenkel pairs, nearly all in halides, and a like calculation of neutral oxygen vacancies was 0.8 eV off; those tests had no larger supercell and no 4d or 5d guest."}, "notes": ["Charges from +4 to +2 were calculated, in a supercell of 60 atoms whose images lie 9.8 Å apart. There, at one mean-value k-point, away from Γ, VASP relaxed 20 defect structures with PBEsol, and then, with r²SCAN, the best at each charge that the defect held. A relaxation stops, often at its first step in the second functional, once it is predicted to gain under 4 meV more in the first or 8 meV in the second, and that gain is counted. One that runs out of steps may have up to 50 meV left. The size correction (after Kumagai and Oba) uses a static permittivity taken as 21 to over 200 by axis. In our DFT code's perturbation theory with r²SCAN a polar vibration is imaginary, at 129i cm⁻¹, so the crystal has no static permittivity of its own, and that vibration is taken as real and very soft.", "Where Mo has a partly filled d or f shell, its levels are less sure, since r²SCAN misplaces such a shell.", "The remaining notes are on the crystal's structure and ground state.", "The gap in r²SCAN is typically 20 to 30% too narrow, by our tests."], "caution": "Some of these results are doubtful; see the notes after them.", "structure": {"cell": {"a": 3.972, "c": 4.113}, "sites": [["Ba", "1a", 0, 0, 0], ["Ti", "1b", 0.5, 0.5, 0.4819], ["O", "1b", 0.5, 0.5, 0.0391], ["O", "2c", 0.5, 0, 0.5222]], "relaxed_in": "r²SCAN", "starting_structure": "a measured one from the Crystallography Open Database"}, "values": {"host_band_gap_eV": 3.31, "stable_charges": [4, 3, 2, 1], "further_charges_may_be_stable": true, "transition_levels": [{"charges": "+4/+3", "above_valence_band_eV": 1.89, "below_conduction_band_eV": 1.42}, {"charges": "+3/+2", "above_valence_band_eV": 1.99, "below_conduction_band_eV": 1.32}, {"charges": "+2/+1", "above_valence_band_eV": null, "below_conduction_band_eV": null}], "formation_energy_with_fermi_level_at_valence_band_top_eV": {"+4": -6.86, "+3": -4.97, "+2": -2.98, "+1": null}, "formation_energy_with_fermi_level_in_mid_gap_eV": -0.24, "growth_for_these_energies": {"favours_the_defect": "most", "chemical_potentials_from_elements_at_0_K_eV": {"Mo": 0.0, "Ba": -3.68}, "in_equilibrium_with": ["elemental Mo", "solid BaMoO₄ from the Materials Project", "solid Ba₄Ti₁₃O₃₀ from the Materials Project"]}, "unpaired_electrons": {"+4": 0, "+3": 1, "+2": 2}, "capture_of_a_carrier": {"charge_before": 3, "captures": "hole", "zero_phonon_line_eV": 1.89, "relaxation_energy_eV": 0.74, "mean_phonon_energy_meV": 69, "huang_rhys_factor": 10.7, "classical_barrier_to_nonradiative_capture_eV": 0.45, "emission_peak_if_radiative_eV": 1.15, "emission_width_at_300_K_eV": 0.57}}, "ground_state": {"method": "r²SCAN", "program": "our DFT code", "energy_above_hull_meV_per_atom": 0, "magnetic_order": "none"}, "notes_on_the_results": {"notes": ["By its imaginary polar vibration the perfect crystal would distort at 0 K, and these numbers are for the undistorted form.", "Aligned by the mean electrostatic potential, HSE06's valence-band top lies 0.71 eV below r²SCAN's, and its conduction-band bottom 0.42 eV above r²SCAN's, whose gap is 2.18 eV with the supercell's settings. Unless it is said below, a deep level stays put while those edges move, so its depth changes by that edge's shift.", "With r²SCAN, VASP also relaxed the states that are stable or nearly so in a larger supercell, of 130 atoms whose images lie 12.6 Å apart, and corrected them likewise. That changed their energies by +0.17 eV at +4, +0.13 eV at +3 and −0.11 eV at +2. The results include those changes, while the structures, the relaxation that follows a capture and any other state's energy are the first cell's. Counting from the valence-band top, the first cell alone gave (+4/+3) at 1.94 eV; (+3/+2) at 2.23 eV; (+2/+1) not settled; (+1/0) not settled. A still larger cell might move (+3/+2) and the formation energy by up to as much again, either way.", "The level (+2/+1) isn't given: a further electron may well be held like the one before it, but this method can't show how deeply. It isn't known whether the defect can turn negative.", "At a charge of +4, it has 5 O at 1.65 to 1.95 Å, where Ba had 12 O at 2.79 to 2.93 Å (of which 7 O are now 3.09 to 3.94 Å away), and lies 1.2 Å off the site, and one O atom has moved 2.7 Å towards the defect's site. At a charge of +3, with one unpaired electron and 81% of the atoms' spin on one Mo, it has 5 O at 1.65 to 2.01 Å, where Ba had 12 O at 2.79 to 2.93 Å (of which 7 O are now 3.08 to 3.90 Å away), and lies 1.1 Å off the site, and one O atom has moved 2.7 Å towards the defect's site. At a charge of +2, with two unpaired electrons and 91% of the atoms' spin on one Mo, it has 6 O at 1.98 to 2.83 Å, where Ba had 12 O at 2.79 to 2.93 Å (of which 6 O are now 3.04 to 3.81 Å away), and lies 1.0 Å off the site.", "At a charge of +3 the defect can capture a hole from the valence-band top, which frees 1.89 eV. The atoms then move, by 1.4 amu^½ Å in mass-weighted distance, and give 0.74 eV to phonons, so the emission peaks at 1.15 eV. Of that relaxation, 0.21 eV is the correction for the cell's size, mostly for the ions' polarisation beyond it. The motion and its forces are only those within the cell. By the forces that set off that motion, the phonons' mean energy is 69 meV, and so the Huang–Rhys factor is 11. That makes the band 0.53 eV wide at half its height in the cold, and 0.57 eV at 300 K. The two states' parabolas cross 0.45 eV up, which is the classical barrier to capture without light. Any error in HSE06's gap passes into these energies. Stiff modes rule the phonons' mean energy, so the Huang–Rhys factor is a lower bound. This isn't the light of a transition within Mo's own d or f shells, which wasn't calculated. The hole is taken from its band's edge, though by this method it first traps itself in this crystal, by perhaps 0.20 eV, which would lower the zero-phonon line by as much. In our tests in GaN, this method's emission peaks were 0.15 to 0.9 eV too low.", "Whether a charge more negative than +1 is stable isn't known, since that turns on an energy that this method can't give.", "These numbers aren't settled, and are only for information. With the Fermi level at the valence-band top, the formation energy came out at 0.33 eV or less at a charge of +1 and 3.64 eV or less at 0. A bound isn't a run's energy, but that of the next charge with a weakly bound carrier added.", "O₂ is taken as no richer than at 1000 K and 1 bar, and all else is at 0 K. With the Fermi level less than 1.72 eV above the valence-band top its energy is below zero, so it would form until it had pushed the Fermi level back.", "The charge +3 is stable by only 0.05 eV, which is within this method's error, so it may not be stable at all. Each charge's spin was chosen at a k-point that splits degenerate levels, and in PBEsol unless another came close there, so a higher one may be the true one. Only the nearest neighbours are listed, so longer bonds may be left out. In such a compound of Ti, HSE06's gap may be too wide as well as too narrow, and the levels' depths err with it. The edges' error also passes into the formation energies of charged states, and of those with a shallow or localised carrier.", "Another form of this crystal is 2 meV per atom lower, so this one may be unstable to a distortion that this supercell can't hold.", "This defect has no settled list of stable charges in HSE06 or DD-RSH-CAM, so the functionals aren't compared on those, or on whether it has donor or acceptor levels. Of the levels that can be compared, (+4/+3) differs most: r²SCAN, HSE06 and DD-RSH-CAM put it 57%, 53% and 49% of the way up their gaps, and differ by 8% of the gap. Levels that aren't settled in r²SCAN, HSE06 or DD-RSH-CAM are left out of this comparison, and the functionals may differ more on those. These results aren't independent: each hybrid starts from r²SCAN's structures and spins and tries no other charge, and r²SCAN takes HSE06's band edges.", "Across a series of dopants on Ba's site in this crystal, r²SCAN, HSE06 and DD-RSH-CAM mostly agree on the trend of the levels that all three give as values. Among 9 dopants, 15 pairs of those levels have the same charges and lie at least 5% of the gap apart in some functional, and all three put 12 of these pairs in the same order. That leaves out any level that one of them doesn't settle, on which they may agree less. On whether a dopant can turn positive, negative, both or neither anywhere in the gap, they agree for 7 of the 7 whose stable charges all three give."]}, "run_times": {"this_property": ["Our DFT code, r²SCAN single point (5 atoms, 128 k-points): 5 s on 4 vCPUs (AMD EPYC).", "Our DFT code, HSE06 single point (5 atoms, 128 k-points): 11 s on 16 vCPUs (AMD EPYC).", "Our DFT code, r²SCAN single point with band energies (5 atoms, 250 k-points, bands at 4 k-points): 5 s on 4 vCPUs (AMD EPYC).", "Our DFT code, r²SCAN DFPT Γ-point phonons, permittivity and Born charges with their ground state (5 atoms, 250 k-points, further k-points of its own for the field's response): 31 s on 4 vCPUs (Intel Xeon).", "pydefect, finite-size charge corrections, 28 runs: 2 to 4 s each on 4 vCPUs (AMD EPYC), summing to 83 s.", "Its runs, timed or not, include those on the perfect crystal, and any on an element, but not those behind its hull of competing phases."]}}